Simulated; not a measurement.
{"formula": "Mg2SbN3", "space_group": "Cmc2_1", "property": "point defect", "of": {"defect": "interstitial N"}, "method": {"name": "HSE06 supercell at one k-point, with the atoms held where r²SCAN left them after a search in PBEsol, and corrected for its size", "program": "VASP 6.6.1, with our DFT code for the band gap and the permittivities, and pydefect 0.10.1 for the correction", "known_error": "This sort of defect wasn't checked systematically, but donors' levels deeper than 0.1 eV were 0.3 eV from measured ones on average, and anion vacancies' 0.5 eV; it binds localised holes less deeply than our study in r²SCAN, by up to 2 eV in the widest gaps."}, "notes": ["Charges from +3 to −3 were calculated, in a supercell of 72 atoms whose images lie 10.3 Å apart. There, at one mean-value k-point, away from Γ, VASP relaxed 25 defect structures with PBEsol, and then, with r²SCAN, the best at each charge that the defect held. A relaxation stops, often at its first step in the second functional, once it is predicted to gain under 4 meV more in the first or 8 meV in the second, and that gain is counted. One that runs out of steps may have up to 50 meV left. The size correction (after Kumagai and Oba) uses a static permittivity of 8.1 to 10.4 by axis.", "VASP then ran HSE06 on six of the defect's structures and on the perfect cell, with the atoms held. Those are the states that were stable in r²SCAN or might become so, and the hybrid hasn't tested any other charge. The valence-band top is the perfect cell's highest level, moved by r²SCAN's step from its k-point to the true top, and the gap of 2.7 eV is HSE06's by our DFT code. These values leave out spin–orbit coupling, which hardly changes the ground state's gap.", "The search stops at a charge of +3, though the defect has more electrons to lose. So a level may be missing where the Fermi level is low.", "Each charge's spin was chosen at a k-point that splits degenerate levels, and in PBEsol unless another came close there, so a higher one may be the true one. Only its likeliest places were calculated, so a lower one may have been missed. Only the nearest neighbours are listed, so longer bonds may be left out.", "The remaining notes are on the crystal's structure and ground state.", "The gap in r²SCAN is typically 20 to 30% too narrow, by our tests."], "caution": "Some of these results are doubtful; see the notes after them.", "structure": {"cell": {"a": 10.257, "b": 5.897, "c": 5.357}, "sites": [["Mg", "8b", 0.1703, 0.1622, 0], ["Sb", "4a", 0, 0.3244, 0.4942], ["N", "4a", 0, 0.347, 0.8752], ["N", "8b", 0.1606, 0.1745, 0.3893]], "relaxed_in": "r²SCAN", "starting_structure": "a calculated one from the Materials Project"}, "values": {"host_band_gap_eV": 2.7, "stable_charges": [3, 2, 1, 0, -1], "further_charges_may_be_stable": true, "transition_levels": [{"charges": "+3/+2", "above_valence_band_eV": 0.58, "below_conduction_band_eV": 2.12}, {"charges": "+2/+1", "above_valence_band_eV": 0.91, "below_conduction_band_eV": 1.8}, {"charges": "+1/0", "above_valence_band_eV": 1.11, "below_conduction_band_eV": 1.59}, {"charges": "0/-1", "above_valence_band_eV": 2.29, "below_conduction_band_eV": 0.41}]}, "ground_state": {"method": "r²SCAN", "program": "our DFT code", "energy_above_hull_meV_per_atom": 0, "magnetic_order": "none"}, "notes_on_the_results": {"notes": ["As the Fermi level rises through the gap, the defect's charge goes from +3 to +2, then +1, then 0, then −1. (+3/+2) lies 0.58 eV above the valence-band top and 2.12 eV below the conduction-band bottom. (+2/+1) lies 0.91 eV above the valence-band top and 1.80 eV below the conduction-band bottom. (+1/0) lies 1.11 eV above the valence-band top and 1.59 eV below the conduction-band bottom. (0/−1) lies 2.29 eV above the valence-band top and 0.41 eV below the conduction-band bottom.", "Counting from the valence-band top, the study from r²SCAN's energies, in the same gap, has (+3/+2) at 0.62 eV; (+2/+1) at 0.73 eV; (+1/0) unsettled at 1.08 eV; (0/−1) at 2.43 eV. That study's energy at a charge of 0 isn't plain r²SCAN's, whose self-interaction tends to spread a carrier. The trapped hole's energy is taken from its orbital, as calculated in the same structure without that carrier.", "At a charge of −1, it has 1 N at 1.44 Å. At a charge of 0, with one unpaired electron and 85% of the atoms' spin on two N, it has 1 N at 1.33 Å. At a charge of +1, with two unpaired electrons and 74% of the atoms' spin on two N, it has 1 N at 1.29 Å. At a charge of +2, with one unpaired electron and 59% of the atoms' spin on one N, it has 2 N at 1.43 Å, and one Mg atom has moved 0.9 Å away from it. At a charge of +3, it has 2 N at 1.33 Å, and one Mg atom has moved 0.9 Å away from it.", "At a charge of +1, HSE06 leaves a force of 2.1 eV/Å, net of any in the perfect cell, on an atom, so that state might gain up to some tenths of an eV by relaxing. With self-interaction taken out, the study in r²SCAN traps a hole 2.43 eV from the valence-band top, at a charge of 0. Methods can differ by half an eV or more on such a carrier, even on one structure.", "In r²SCAN another spin lay about as low at a charge of +1. The hybrid wasn't run with that spin, so such a charge may be more stable than it seems here.", "The charge +1 is stable by only 0.10 eV, which is within this method's error, so it may not be stable at all. HSE06 often makes so wide a gap too narrow, by a few tenths of an eV or, in the widest, by over 2 eV, so levels may lie further from one edge or both than is given, and one just inside the true gap may be missed.", "The remaining notes are on the crystal's structure and ground state.", "An estimate puts this formula's other structure higher. It rests on a stored DFT result in our DFT code's r²SCAN+rVV10, shifted by a fit to the scale of our DFT code's r²SCAN. Only the shift depends on a structure that a learned potential relaxed."]}, "run_times": {"this_property": ["Our DFT code, r²SCAN single point (12 atoms, 72 k-points): 8 s on 4 vCPUs (AMD EPYC).", "Our DFT code, HSE06 single point with band energies (12 atoms, 64 k-points, bands at 2 k-points): 38 s on 16 vCPUs (AMD EPYC).", "Our DFT code, r²SCAN single point with band energies (12 atoms, 150 k-points, bands at 4 k-points): 11 s on 4 vCPUs (AMD EPYC).", "Our DFT code, r²SCAN DFPT Γ-point phonons, permittivity and Born charges with their ground state (12 atoms, 96 k-points, further k-points of its own for the field's response): 3.0 min on 4 vCPUs (Intel Xeon Platinum 8488C).", "pydefect, finite-size charge corrections, 41 runs: 2 to 4 s each on 4 vCPUs (AMD EPYC), summing to 94 s.", "Its runs, timed or not, include those on the perfect crystal, and the semilocal search for the defect's structures."]}}